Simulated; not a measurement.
{"formula": "CaIrF6", "space_group": "C2/m", "property": "magnetic ordering temperature, exchange couplings and magnons", "method": {"name": "r²SCAN+rVV10 fit to collinear orders' energies, with a classical Monte Carlo", "program": "The DFT code and UppASD 6.0.2", "known_error": "On insulators in our tests, it came within a quarter of the measured ordering temperature for 8 of 17, and was mostly too high."}, "notes": ["These values belong to the calculated collinear order, which may well not be the real one, and another order would have others.", "The couplings are from the energies of collinear orders, with the relaxed crystal held. 20 runs were made, in cells of up to 32 atoms. The k-meshes have 48 to 108 points.", "The model leaves out anisotropy, which can hold a collinear order against a small gain.", "The Curie–Weiss temperature is much rougher than an ordering temperature, and can have the wrong sign where couplings compete.", "A coupling's neighbours are the number of such pairs that an atom of its first site has, on average.", "With the same couplings, quantum spins S would have mean-field and Curie–Weiss temperatures (S + 1)/S times as large as these classical ones.", "The values leave out spin–orbit coupling.", "The remaining notes are on the crystal's structure and ground state.", "Without a U, the gap in r²SCAN+rVV10 of a compound with moments on an open d shell can be several times too narrow.", "The magnetic orders were compared without spin–orbit coupling, which is strong on Ir, and can change which is lowest.", "r²SCAN+rVV10 can choose the wrong magnetic order, or give one to a crystal that really has none."], "caution": "Some of these results are doubtful; see the notes after them.", "values": {"neel_temperature_K": null, "mean_field_temperature_K": null, "curie_weiss_temperature_K": -1.7, "model_keeps_the_order": false, "magnon_bandwidth_meV": null, "mean_spins_with_what_they_induce_μB": {"Ir": 1.0}, "chief_couplings": [{"pair": "Ir–Ir", "distance_Å": 4.73, "neighbours": 4, "spins": "half opposed", "J_meV": 0.13}, {"pair": "Ir–Ir", "distance_Å": 5.1, "neighbours": 2, "spins": "opposed", "J_meV": -0.27}, {"pair": "Ir–Ir", "distance_Å": 5.49, "neighbours": 2, "spins": "opposed", "J_meV": -0.22}, {"pair": "Ir–Ir", "distance_Å": 6.58, "neighbours": 4, "spins": "half opposed", "J_meV": 0.01}, {"pair": "Ir–Ir", "distance_Å": 6.77, "neighbours": 2, "spins": "parallel", "J_meV": -0.02}, {"pair": "Ir–Ir", "distance_Å": 7.32, "neighbours": 4, "spins": "half opposed", "J_meV": 0.0}]}, "structure": {"cell": {"a": 5.486, "b": 7.718, "c": 5.103, "beta": 100.62}, "sites": [["Ca", "2a", 0, 0, 0], ["Ir", "2d", 0, 0.5, 0.5], ["F", "4i", 0.2197, 0, 0.6727], ["F", "8j", 0.1737, 0.3359, 0.7627]], "relaxed_in": "r²SCAN+rVV10", "starting_structure": "a calculated one from the Alexandria database"}, "ground_state": {"method": "r²SCAN+rVV10", "program": "dft", "energy_above_hull_meV_per_atom": 23, "magnetic_order": "antiferromagnetic", "kind_of_order_is_decided_in_this_method": false}, "notes_on_the_results": {"notes": ["They are fitted to E = −Σ J e·e over pairs of unit vectors, so a positive J favours parallel spins. There are 7 couplings, out to 7.7 Å, which take in those of longer bonds. Of the couplings, 1 is too small to tell from none, and taken as none. The fit misses the energies by 0.00 meV per spin, where those energies span 1.3 meV per spin.", "All of one atom's couplings add up to: Ir +0.95 meV. In such a sum each counts as positive where it favours this order. In the model, parallel spins lie 0.70 meV per spin above this order, with the structure held.", "Cooled in UppASD, the model ends in a spiral or canted state, 0.04 meV per spin below this order. That gain is 7.5% of the cooled state's energy. In that state the Ir–Ir pairs at 4.73 Å that are opposed in this order have a mean cosine of +0.27, and the Ir–Ir pairs at 4.73 Å that are parallel in this order have a mean cosine of +0.31.", "In a classical Monte Carlo (UppASD) the cooled state orders at 2.2 K, against 3.9 K in mean field. Since that state isn't the collinear order that was calculated, neither of its temperatures is given as a value.", "The remaining notes are on the crystal's structure and ground state.", "The crystal lies 23 meV per atom above another structure of this formula, one built by analogy with a form of CaRhF₆, in space group R-3.", "The magnetic order is undecided, since the lowest states are too close to rank with confidence.", "The gap depends on the order: in r²SCAN+rVV10 and on the same k-points, another state, with a net moment of 1.0 μB per formula unit, has a gap that is 0.17 eV narrower."]}, "run_times": {"this_property": ["r²SCAN+rVV10 single point, 20 runs (spin-polarised): from 6 s (16 atoms, 84 k-points) to 36 s (32 atoms, 48 k-points) on 16 vCPUs, summing to 3.8 min.", "UppASD, classical Heisenberg Monte Carlo temperature scan with the model's ground state (2 spins and 18 couplings per cell, supercells of some thousands of spins): 26 s on 16 vCPUs (AMD EPYC).", "Together these used 68 vCPU-minutes."]}}